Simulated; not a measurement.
{"series": "Grain boundaries in Ag (fcc): the misorientation of the (113) twin, on other planes through [1-10]", "what_changes": "the plane's inclination to (113)", "about": "These values are gathered from the members' own records, and the series may have further members that aren't given here. A pair of members is compared in the methods that have both. The methods disagree on it if two put it in opposite orders, each by more than any stated margin, and it's otherwise too close to tell if one is within that margin. Signs are counted likewise. A percentage is null where the mean size is within the margin. Agreement between methods doesn't show that they're right.", "quantities": [{"quantity": "the boundary's energy, in J/m²", "methods_and_checks": ["DFT at 0 K in the DFT code, on the lowest form that a search with potentials found, but for any that was set aside. r²SCAN relaxed it, and PBEsol and RPBE are single points, scaled to their own bulk volumes. The parted faces keep the boundary's repeat, with no larger reconstruction, and may keep part of the boundary. This sort missed its lab check, of clean boundaries in metals. The median of three of our higher-energy boundaries stood for a polycrystal. The energies were measured hot, and ours are at 0 K. Works of separation are unchecked."], "members": [{"member": "0.0°, Σ11 (113)[1-10] symmetric tilt boundary", "r²SCAN": 0.181, "PBEsol": 0.221, "RPBE": 0.145}, {"member": "54.7°, Σ11 (441)/(-2-25)[1-10] asymmetric tilt boundary", "note": "A lower candidate was set aside, since its grains had distorted to their middles or its relaxation hadn't ended. With all its atoms free, the cleaved cell's thin grains or its second boundary changed, and r²SCAN's work of separation was 1.62 J/m². So the half of it around that boundary was held, which can leave the work a few per cent high. The grains are distorted even in their middles (an atom's neighbours lie up to 0.24 Å from their places), so the two boundaries interact. ", "r²SCAN": 0.424, "PBEsol": 0.505, "RPBE": 0.337}, {"member": "70.5°, Σ11 (77-1)/(-5-57)[1-10] asymmetric tilt boundary", "note": "A lower candidate was set aside, since its grains had distorted to their middles or its relaxation hadn't ended. With all its atoms free, the cleaved cell's thin grains or its second boundary changed, and r²SCAN's work of separation was 1.52 J/m². So the half of it around that boundary was held, which can leave the work a few per cent high. The grains are distorted even in their middles (an atom's neighbours lie up to 0.13 Å from their places), so the two boundaries interact. ", "r²SCAN": 0.441, "PBEsol": 0.529, "RPBE": 0.346}, {"member": "90.0°, Σ11 (332)[1-10] symmetric tilt boundary", "r²SCAN": 0.438, "PBEsol": 0.53, "RPBE": 0.343}], "agreement": {"margin": 0.02, "all methods": {"on_each_member's_sign": {"agree": 4, "disagree": 0}, "on_each_pair's_order": {"agree": 3, "disagree": 0, "too_close_to_tell": 3}}, "PBEsol against r²SCAN": {"on_each_member's_sign": {"agree": 4, "disagree": 0}, "on_each_pair's_order": {"agree": 3, "disagree": 0, "too_close_to_tell": 3}, "mean_difference": 0.0753, "mean_absolute_difference_as_percent_of_the_mean_size": 20.3, "mean_absolute_difference_in_changes_between_members_as_percent_of_their_mean_size": 20.5}, "RPBE against r²SCAN": {"on_each_member's_sign": {"agree": 4, "disagree": 0}, "on_each_pair's_order": {"agree": 3, "disagree": 0, "too_close_to_tell": 3}, "mean_difference": -0.0782, "mean_absolute_difference_as_percent_of_the_mean_size": 21.1, "mean_absolute_difference_in_changes_between_members_as_percent_of_their_mean_size": 23.3}}}, {"quantity": "the work of separation, in J/m²", "methods_and_checks": ["DFT at 0 K in the DFT code, on the lowest form that a search with potentials found, but for any that was set aside. r²SCAN relaxed it, and PBEsol and RPBE are single points, scaled to their own bulk volumes. The parted faces keep the boundary's repeat, with no larger reconstruction, and may keep part of the boundary. This sort missed its lab check, of clean boundaries in metals. The median of three of our higher-energy boundaries stood for a polycrystal. The energies were measured hot, and ours are at 0 K. Works of separation are unchecked."], "members": [{"member": "0.0°, Σ11 (113)[1-10] symmetric tilt boundary", "r²SCAN": 1.94, "PBEsol": 2.14, "RPBE": 1.18}, {"member": "54.7°, Σ11 (441)/(-2-25)[1-10] asymmetric tilt boundary", "note": "A lower candidate was set aside, since its grains had distorted to their middles or its relaxation hadn't ended. With all its atoms free, the cleaved cell's thin grains or its second boundary changed, and r²SCAN's work of separation was 1.62 J/m². So the half of it around that boundary was held, which can leave the work a few per cent high. The grains are distorted even in their middles (an atom's neighbours lie up to 0.24 Å from their places), so the two boundaries interact. ", "r²SCAN": 1.73, "PBEsol": 1.89, "RPBE": 1.0}, {"member": "70.5°, Σ11 (77-1)/(-5-57)[1-10] asymmetric tilt boundary", "note": "A lower candidate was set aside, since its grains had distorted to their middles or its relaxation hadn't ended. With all its atoms free, the cleaved cell's thin grains or its second boundary changed, and r²SCAN's work of separation was 1.52 J/m². So the half of it around that boundary was held, which can leave the work a few per cent high. The grains are distorted even in their middles (an atom's neighbours lie up to 0.13 Å from their places), so the two boundaries interact. ", "r²SCAN": 1.63, "PBEsol": 1.78, "RPBE": 0.94}, {"member": "90.0°, Σ11 (332)[1-10] symmetric tilt boundary", "r²SCAN": 1.55, "PBEsol": 1.67, "RPBE": 0.87}], "agreement": {"margin": 0.04, "all methods": {"on_each_member's_sign": {"agree": 4, "disagree": 0}, "on_each_pair's_order": {"agree": 6, "disagree": 0}}, "PBEsol against r²SCAN": {"on_each_member's_sign": {"agree": 4, "disagree": 0}, "on_each_pair's_order": {"agree": 6, "disagree": 0}, "mean_difference": 0.158, "mean_absolute_difference_as_percent_of_the_mean_size": 9.2, "mean_absolute_difference_in_changes_between_members_as_percent_of_their_mean_size": 19.7}, "RPBE against r²SCAN": {"on_each_member's_sign": {"agree": 4, "disagree": 0}, "on_each_pair's_order": {"agree": 6, "disagree": 0}, "mean_difference": -0.715, "mean_absolute_difference_as_percent_of_the_mean_size": 41.8, "mean_absolute_difference_in_changes_between_members_as_percent_of_their_mean_size": 22.0}}}, {"quantity": "the excess volume, in Å³/Å²", "methods_and_checks": ["DFT at 0 K in the DFT code, on the lowest form that a search with potentials found, but for any that was set aside. r²SCAN relaxed it, and PBEsol and RPBE are single points, scaled to their own bulk volumes. The parted faces keep the boundary's repeat, with no larger reconstruction, and may keep part of the boundary. This sort missed its lab check, of clean boundaries in metals. The median of three of our higher-energy boundaries stood for a polycrystal. The energies were measured hot, and ours are at 0 K. Works of separation are unchecked."], "members": [{"member": "0.0°, Σ11 (113)[1-10] symmetric tilt boundary", "r²SCAN": 0.16}, {"member": "54.7°, Σ11 (441)/(-2-25)[1-10] asymmetric tilt boundary", "note": "A lower candidate was set aside, since its grains had distorted to their middles or its relaxation hadn't ended. With all its atoms free, the cleaved cell's thin grains or its second boundary changed, and r²SCAN's work of separation was 1.62 J/m². So the half of it around that boundary was held, which can leave the work a few per cent high. The grains are distorted even in their middles (an atom's neighbours lie up to 0.24 Å from their places), so the two boundaries interact. ", "r²SCAN": 0.21}, {"member": "70.5°, Σ11 (77-1)/(-5-57)[1-10] asymmetric tilt boundary", "note": "A lower candidate was set aside, since its grains had distorted to their middles or its relaxation hadn't ended. With all its atoms free, the cleaved cell's thin grains or its second boundary changed, and r²SCAN's work of separation was 1.52 J/m². So the half of it around that boundary was held, which can leave the work a few per cent high. The grains are distorted even in their middles (an atom's neighbours lie up to 0.13 Å from their places), so the two boundaries interact. ", "r²SCAN": 0.28}, {"member": "90.0°, Σ11 (332)[1-10] symmetric tilt boundary", "r²SCAN": 0.27}]}]}